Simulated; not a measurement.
{"formula": "YMn2CP", "space_group": "Cmcm", "property": "plasma frequency and Fermi velocity", "method": {"name": "r²SCAN", "program": "The DFT code and BoltzTraP2 26.3.1", "known_error": "In our tests on 28 metals, its plasma frequencies missed the measured ones by 13% in the median and were mostly too high, most of all in the magnets Fe and FeSn, at 1.7 and 2.6 times the measured."}, "notes": ["BoltzTraP2 interpolated the bands from 605 irreducible k-points. The sums over the Fermi surface are at 300 K, without spin–orbit coupling. The plasma frequency is Drude's, unscreened. All electrons are taken to have one mean free path λ, which isn't calculated. Correlations that make electrons heavier are left out.", "These are the figures of the magnetic order that is given, and can change much with that order.", "The remaining notes are on the crystal's structure and ground state.", "r²SCAN can give a metal moments that are too large, or that the real one lacks, and can choose the wrong order."], "caution": "Some of these results are doubtful; see the notes after them.", "values": {"plasma_frequency_eV": 0.99, "rms_fermi_velocity_1e5_m_per_s": 1.6, "resistivity_times_mean_free_path_1e-16_ohm_m2": 89.6, "lowest_plasma_frequency_eV": 0.45, "highest_plasma_frequency_eV": 1.25, "resistivity_times_mean_free_path_along_best_axis_1e-16_ohm_m2": 57.7, "resistivity_times_mean_free_path_along_worst_axis_1e-16_ohm_m2": 298}, "structure": {"cell": {"a": 3.647, "b": 10.941, "c": 7.019}, "sites": [["Y", "4c", 0, 0.4609, 0.25], ["Mn", "8f", 0, 0.1673, 0.0552], ["C", "4a", 0, 0, 0], ["P", "4c", 0, 0.735, 0.25]], "relaxed_in": "r²SCAN", "starting_structure": "a calculated one, made by putting other elements into a structure from the Materials Project or the Crystallography Open Database and relaxing it with the learned potential PET-OMat"}, "ground_state": {"method": "r²SCAN", "program": "dft", "energy_above_hull_meV_per_atom": 67, "magnetic_order": "antiferromagnetic"}, "notes_on_the_results": {"notes": ["The plasma frequency is 1.25 eV along c, 1.08 along a and 0.45 along b, with a root mean square of 0.99. On their own k-mesh, these sums have 0.20 states per eV and atom at the Fermi level.", "The resistivity times λ is 57.7 × 10⁻¹⁶ Ω m² along c, 78.3 along a and 298 along b, with a harmonic mean of 89.6.", "In this method it has few carriers, whose number rests on a slight overlap of the bands, so these figures are only rough.", "The remaining notes are on the crystal's structure and ground state.", "The ground state's bands, in r²SCAN, touch or overlap only slightly, and that functional can close a real gap."]}, "run_times": {"this_property": ["r²SCAN single point with band energies, 5 runs (10 atoms, 750 k-points, spin-polarised): from 21 s (bands at 102 k-points) to 49 s (bands at 258 k-points) on 16 vCPUs, summing to 3.1 min.", "BoltzTraP2, band interpolation and Boltzmann transport, 3 runs (10 atoms, 8 bands): from 3 s (102 irreducible k-points) to 4 s (605 irreducible k-points) on 4 vCPUs (Intel Xeon), summing to 10 s.", "Together these used 51 vCPU-minutes."]}}